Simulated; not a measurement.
{"formula": "Sr2MgP2", "space_group": "Ibam", "property": "band gap under pressure", "method": {"name": "r²SCAN+rVV10, from cells of slightly less and more volume with the shape and atoms relaxed, at 0 K", "program": "dft", "known_error": "In our tests of r²SCAN on nine mostly stiff crystals without moments, the gap's dE/d ln V was on average 1.0 eV from the measured one and its dE/dP 7 meV per GPa, though a soft crystal's error per GPa can be many times that."}, "notes": ["The remaining notes are on the crystal's structure and ground state.", "The gap in r²SCAN+rVV10 is typically 20 to 30% too narrow, by our tests."], "values": {"gap_slope_with_pressure_meV_per_GPa": -40.0, "gap_slope_with_log_volume_eV": 2.0, "least_direct_gap_slope_with_log_volume_eV": 2.0, "hydrostatic_bulk_modulus_GPa": 50.1}, "structure": {"cell": {"a": 6.847, "b": 12.325, "c": 6.242}, "sites": [["Sr", "8j", 0.1688, 0.3562, 0], ["Mg", "4a", 0, 0, 0.25], ["P", "8j", 0.2223, 0.1111, 0]], "relaxed_in": "r²SCAN+rVV10", "starting_structure": "a calculated one from the Alexandria database"}, "ground_state": {"method": "r²SCAN+rVV10", "program": "dft", "energy_above_hull_meV_per_atom": 25, "band_gap_eV": 1.57, "magnetic_order": "none"}, "notes_on_the_results": {"notes": ["With 2% less and more volume (steps of 0.02 in ln V), and the shape and atoms relaxed, the pressure changes by +1.04 and −0.96 GPa, which is a bulk modulus of 50.1 GPa. Each 1% of volume changes a by 0.50%, b by 0.19% and c by 0.31%.", "The r²SCAN+rVV10 gap changes by −41 meV when squeezed and by +39 meV when stretched, so dE/d ln V is 2.00 eV and dE/dP is −40.0 meV per GPa.", "The gap stays direct, so the least direct gap has nearly the same slope.", "The remaining notes are on the crystal's structure and ground state.", "The crystal lies 25 meV per atom above another structure of this formula, one from OQMD in space group Cmc2_1."]}, "run_times": {"this_property": ["r²SCAN+rVV10 relaxation in a fixed cell, 8 runs (10 atoms, 147 k-points): from 6 s (1 step) to 23 s (4 steps) on 16 vCPUs (Intel Xeon), summing to 85 s.", "r²SCAN+rVV10 single point with band energies, 3 runs (10 atoms, 32 k-points): from 15 s (bands at 38 k-points) to 36 s (bands at 47 k-points) on 4 vCPUs (Intel Xeon), summing to 67 s.", "Together these used 27 vCPU-minutes."]}}